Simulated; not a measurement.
{"formula": "(HBr)2(Se2Br2)", "space_group": "P1", "property": "relaxed structure and formation energy", "method": {"name": "r²SCAN+rVV10", "program": "dft", "known_error": "On molecular and organic crystals with hydrogen in our tests, none with a Hubbard U, it put 14 formation energies 0.1 eV per atom below their measured enthalpies, and made volumes 5% too small, on average. Its competing phases and elements may have used any of our builds. Put on one zero, their energies agreed within 0.13 meV per atom in nine of ten, but about one magnetic run in fifty ended in another state."}, "notes": ["The hull is built from a list of measured and predicted phases of these elements, in the same method. Most of those were relaxed by a learned potential and then loosely by DFT, which in a few left the potential's cell as it was.", "The formation energy leaves out zero-point energy, which matters with so much hydrogen.", "The cohesive energy is relative to free atoms, and not to free molecules.", "A label such as H1 counts that element's sites, in the structure's order.", "Our list of phases has no other structure of this formula, so none was compared."], "caution": "Some of these results are doubtful; see the notes after them.", "values": {"formation_energy_eV_per_atom": -0.152, "energy_above_hull_meV_per_atom": 28, "cohesive_energy_eV_per_atom": 2.15, "band_gap_eV": 1.54, "gap_is_direct": false, "least_direct_gap_eV": 1.56, "density_g_per_cm3": 3.53, "volume_Å3_per_atom": 28.18, "magnetic_order": "none", "dimensions_of_bonding": 0, "is_polar": true, "nearest_neighbours_Å": {"H–Br": 1.45, "Se–Se": 2.3, "Se–Br": 2.35}, "neighbours": {"H1 and H2": "1 Br at 1.45 to 1.46 Å, facing 1 Br at 2.26 to 2.42 Å (Br–H···Br 163 to 176°)", "Se1 and Se2": "1 Se at 2.30 Å and 1 Br at 2.35 to 2.49 Å (Se–Se–Br 105 to 107°)", "Br1 and Br2": "1 H at 1.45 to 1.46 Å", "Br3": "1 Se at 2.35 Å", "Br4": "1 H at 2.42 Å (bonded to another atom) and 1 Se at 2.49 Å"}, "lowest_mixture_of_other_formulas": [{"formula": "HBr", "space_group": "Cmc2_1", "share_of_atoms": 0.5, "formation_energy_eV_per_atom": -0.264, "structure_is_from": "the Materials Project"}, {"formula": "SeBr4", "space_group": "C2/c", "share_of_atoms": 0.312, "formation_energy_eV_per_atom": -0.154, "structure_is_by_analogy": true}, {"formula": "Se", "share_of_atoms": 0.188}], "energy_above_that_mixture_meV_per_atom": 28}, "structure": {"cell": {"a": 3.943, "b": 6.884, "c": 8.857, "alpha": 89.83, "beta": 104.92, "gamma": 103.53}, "sites": [["H", "1a", 0, 0, 0], ["H", "1a", 0.45, 0.2505, 0.9012], ["Se", "1a", 0.3667, 0.7579, 0.3001], ["Se", "1a", 0.8952, 0.5024, 0.3245], ["Br", "1a", 0.0318, 0.9544, 0.8457], ["Br", "1a", 0.7261, 0.4372, 0.9473], ["Br", "1a", 0.9487, 0.4793, 0.5946], ["Br", "1a", 1.1277, 0.0635, 0.2797]], "relaxed_in": "r²SCAN+rVV10", "before_relaxation": {"source": "a calculated one from the Alexandria database", "space_group": "P1", "cell": {"a": 4.282, "b": 7.372, "c": 9.32, "alpha": 93.11, "beta": 95.85, "gamma": 102.06}, "sites": [["H", "1a", 0, 0, 0], ["H", "1a", 0.4021, 0.2652, 0.8829], ["Se", "1a", 0.1955, 0.7402, 0.2669], ["Se", "1a", 0.769, 0.5044, 0.2894], ["Br", "1a", 0.0571, 0.9735, 0.8489], ["Br", "1a", 0.6303, 0.4452, 0.9093], ["Br", "1a", 0.7277, 0.4826, 0.5415], ["Br", "1a", 0.9841, 0.0262, 0.252]]}}, "notes_on_the_results": {"notes": ["DFT reaches this structure both by itself and after a learned potential has taken the relaxation's first steps. No distortion of lower symmetry was looked for, except any that an order of spins or orbitals brings, so the crystal may be unstable against one.", "The crystal's relaxation moved far from the starting structure.", "The strongest bonds, judged by their lengths, form separate Se₂Br₂ and HBr groups, and the shortest contact between those is H–Br at 2.26 Å. That joins two of one kind of part, and not parts of different kinds. Between atoms other than H it is Se–Se at 2.99 Å.", "The formation energy is relative to H₂ molecules, trigonal Se and solid Br₂.", "No moments survive from a start with parallel spins.", "The band gap is indirect, from a point near k = (−0.14, 0.18, 0.21) to a point near k = (−0.09, 0.2, 0.48). At their nearest, the two edges' k-points lie 0.23 Å⁻¹ apart. The least direct gap lies at a point near k = (−0.1, 0.21, 0.23). Here k is in the reciprocal axes of the conventional cell.", "In our tests on crystals of molecules, so narrow a gap in r²SCAN+rVV10 was typically 25 to 40% narrower than HSE06's, which may itself be too narrow."]}, "run_times": {"relaxation_and_ground_state": ["The learned potential PET-MAD, first guess at the structure, which DFT may not use (8 atoms): 11 s on 4 vCPUs (AMD EPYC).", "r²SCAN+rVV10 single point, 2 runs (8 atoms, spin-polarised): 22 s (36 k-points) and 30 s (40 k-points) on 4 vCPUs (Intel Xeon).", "r²SCAN+rVV10 relaxation, 5 runs (8 atoms): from 6 s (30 k-points, 2 steps) to 42 s (192 k-points, 6 steps) on 16 vCPUs (Intel Xeon), summing to 99 s.", "r²SCAN+rVV10 single point with band energies, 3 runs (8 atoms, 48 k-points): from 9 s (bands at 75 k-points) to 12 s (bands at 171 k-points) on 16 vCPUs (Intel Xeon), summing to 31 s.", "r²SCAN+rVV10 single point with band energies, 3 runs (8 atoms, 48 k-points): from 20 s (bands at 15 k-points) to 25 s (bands at 30 k-points) on 4 vCPUs (Intel Xeon), summing to 69 s.", "Together these used 43 vCPU-minutes."]}}